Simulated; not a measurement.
{"formula": "K4Y3ScS8", "space_group": "R-3m", "property": "relaxed structure and formation energy", "method": {"name": "r²SCAN+rVV10", "program": "dft"}, "notes": ["A learned potential took the relaxation's first steps, and DFT finished it. No distortion of lower symmetry was looked for, except any that an order of spins or orbitals brings, so the crystal may be unstable against one.", "The hull is built from a list of measured and predicted phases of these elements, in the same method. Most of those were relaxed by a learned potential and then loosely by DFT, which in a few left the potential's cell as it was.", "In our tests the cohesive energies of 22 transition metals missed by 0.4 eV per atom on average, and a compound carries its elements' errors in proportion.", "A label such as K1 counts that element's sites, in the structure's order.", "Our list of phases has no other structure of this formula, so none was compared.", "The gap in r²SCAN+rVV10 is typically 20 to 30% too narrow, by our tests."], "caution": "Some of these results are doubtful; see the notes after them.", "structure": {"cell": {"a": 7.947, "c": 21.774}, "sites": [["K", "3a", 0, 0, 0], ["K", "9e", 0.5, 0, 0], ["Y", "9d", 0.5, 0, 0.5], ["Sc", "3b", 0, 0, 0.5], ["S", "6c", 0, 0, 0.2353], ["S", "18h", 0.1612, 0.8388, 0.5668]], "relaxed_in": "r²SCAN+rVV10", "before_relaxation": {"source": "a calculated one from the Alexandria database", "space_group": "R-3m", "cell": {"a": 8.01, "c": 22.062}, "sites": [["K", "3a", 0, 0, 0], ["K", "9e", 0.5, 0, 0], ["Y", "9d", 0.5, 0, 0.5], ["Sc", "3b", 0, 0, 0.5], ["S", "6c", 0, 0, 0.2346], ["S", "18h", 0.1611, 0.8389, 0.566]]}}, "values": {"formation_energy_eV_per_atom": -2.16, "energy_above_hull_meV_per_atom": 9, "cohesive_energy_eV_per_atom": 5.01, "band_gap_eV": 2.43, "density_g_per_cm3": 3.03, "volume_Å3_per_atom": 24.81, "magnetic_order": "none", "dimensions_of_bonding": 3, "is_polar": false, "nearest_neighbours_Å": {"Sc–S": 2.65, "Y–S": 2.74, "K–S": 3.13}, "neighbours": {"K1": "6 S at 3.22 Å [KS₆ octahedron, angles 79 to 101°]", "K2": "6 S at 3.13 Å [KS₆ octahedron, angles 76 to 104°]", "Y": "6 S (2 at 2.74 and 4 at 2.75 Å) [YS₆ octahedron, angles 83 to 97°]", "Sc": "6 S at 2.65 Å [ScS₆ octahedron]", "S1": "3 Y at 2.74 Å and 3 K at 3.13 Å", "S2": "1 Sc at 2.65 Å, 2 Y at 2.75 Å and 3 K (2 at 3.13 and 1 at 3.22 Å)"}, "shortest_distances_of_other_pairs_Å": {"K–K": 3.97, "Y–Y": 3.97, "Y–Sc": 3.97}, "lowest_mixture_of_other_formulas": [{"formula": "KYS2", "space_group": "R-3m", "share_of_atoms": 0.75, "formation_energy_eV_per_atom": -2.206, "structure_is_from": "the Materials Project"}, {"formula": "KScS2", "space_group": "R-3m", "share_of_atoms": 0.25, "formation_energy_eV_per_atom": -2.056}], "energy_above_that_mixture_meV_per_atom": 9}, "notes_on_the_results": {"notes": ["Through its 6 S, Y shares edges with 4 Y and 2 Sc. Through its 6 S, Sc shares edges with 6 Y. That count leaves out K.", "The formation energy is relative to bcc K, hcp Y (ferromagnetic in r²SCAN+rVV10, unlike the real metal; the moments lower that metal by about 40 meV per Y atom), hcp Sc (ferromagnetic in r²SCAN+rVV10, unlike the real metal; the moments lower that metal by about 40 meV per Sc atom) and orthorhombic S₈.", "No moments survive from a start with parallel spins.", "Whether the band gap is direct is left open, since the calculated cell is nearly 4 copies of a smaller one, whose bands it folds together."], "on_the_method": {"known_error": "On compounds with a large volume per atom in our tests, it missed measured formation enthalpies by 0.06 eV per atom and volumes by 1.7% on average. Its competing phases and elements may have used any of our builds. Put on one zero, their energies agreed within 0.13 meV per atom in nine of ten, but about one magnetic run in fifty ended in another state."}}, "run_times": {"relaxation_and_ground_state": ["The learned potential PET-MAD, first guess at the structure, which DFT may not use (16 atoms): 14 s on 4 vCPUs (AMD EPYC).", "r²SCAN+rVV10 single point, 2 runs (16 atoms): 18 s (100 k-points) and 22 s (3×3×3 k-mesh, spin-polarised) on 4 vCPUs (Intel Xeon).", "r²SCAN+rVV10 relaxation (16 atoms, 3×3×3 k-mesh, 5 steps): 6 s on 16 vCPUs (AMD EPYC).", "r²SCAN+rVV10 single point with band energies (16 atoms, 3×3×3 k-mesh, bands at 38 k-points): 13 s on 16 vCPUs (Intel Xeon).", "r²SCAN+rVV10 single point with band energies (16 atoms, 3×3×3 k-mesh, bands at 3 k-points): 13 s on 4 vCPUs (Intel Xeon).", "Together these used 9.5 vCPU-minutes."]}}